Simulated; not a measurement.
{"property": "adsorption energy", "adsorbate": "CO2", "adsorbate_name": "carbon dioxide", "adsorbate_formula": "CO2", "surface": "bare RuAl(110)", "series": ["Adsorption of oxidants on bare RuAl(110), changing the oxidant", "Adsorption of CO2 on bare silicides and aluminides, changing the compound"], "definition": "The energy of the slab with one adsorbate, less those of the relaxed clean slab and the free adsorbate, so that a negative one means binding. It has no zero-point, thermal or spin–orbit term.", "method": "Plane-wave PAW DFT, with a dipole correction and Gaussian smearing of 0.2 eV, extrapolated to none. r²SCAN+rVV10 relaxed the slabs at a cutoff of 570 eV with a shifted 2×2 mesh, and their energies are single points with a Γ-centred 3×3 mesh. rev-vdW-DF2 and vdW-DF2 each relaxed the lowest structure and its references again, with no search of its own (so a looser form may be lower in it) and with the slab scaled to its own lattice, at 510 eV (570 for vdW-DF2). The free adsorbate is in a box, at Γ with 0.01 eV of smearing. The DFT code's cutoffs are the middle of a smooth edge, and its single points have its search for lower electronic states. The slab's runs have no spin, though r²SCAN+rVV10 would lower the clean one's free energy at this smearing by 0.04 eV by making it magnetic, which is probably an artefact.", "slab": "The slab was cut from the bulk crystal, with 4 atomic layers. The lowest 2 are held at the bulk's places. Its cell has 32 Ru and 32 Al, and one adsorbate on one side, which is 1.00 per nm².", "search": "The learned potential PET-MAD with D3 and another learned potential proposed poses from 208 starts and 24 further moves. DFT took a few steps in 10 trials, and went on to relax 5. The search was for the whole molecule, and didn't look for its reactions, whose products may lie much lower. Starts were put in contact, so a barrier may lie between the gas and a structure here.", "known_errors": "Against 16 measured energies of NH₃ and small organic molecules on Cu, Ag, Au and Pt, r²SCAN+rVV10 failed our check. It missed them by 0.22 eV on average (31% of their mean), always binding too strongly, and changes between like cases by 0.22 eV (42%). The other methods' errors in the energies were 11% in rev-vdW-DF2, 34% in vdW-DF2 and 55% in RPBE (4 cases). Against the RPA on its own structures, on Cu, Ru, Mo and TiN, r²SCAN+rVV10 bound molecules more strongly by 0.42 eV on average (44%, in 38 cases), and atoms and radicals by 0.45 eV (12%, in 17). rev-vdW-DF2 did so by 21% and 13%. In 70 random cases, two searches that were at least as thorough as this one differed by over 0.05 eV in five (by up to 1.2 eV, or about 50%), and in a sixth only one of them found a minimum with the molecule whole. So a lower structure is missed in a few per cent or more. In 25 cases, 1.3 to 2 times the area moved the energy by 0.02 eV on average (1%), and 0.19 at most. On ten metallic faces two more held layers moved CO's and O's energies by 0.06 eV on average (2%), and by 0.13 at most.", "adsorption_energy_eV": {"r²SCAN+rVV10": -0.8, "rev-vdW-DF2": -0.63, "vdW-DF2": -0.12}, "agreement": "The 3 functionals agree on the sign. They span 0.68 eV, or 85% of r²SCAN+rVV10's value.", "in_r²SCAN+rVV10": {"geometry": {"about": "A bond here is a distance within 0.4 Å of the sum of two covalent radii, or 0.3 Å with H.", "binding": "Its C is bonded to 1 Ru of the surface; 2 of its O are each bonded to 1 Ru of the surface.", "bonds_to_the_surface": {"adsorbate C (which had bonds to 2 O) to surface Ru": {"ang": [2.03], "bond_index_ICOBI": [0.55]}, "adsorbate O (which had bonds to 1 C) to surface Ru": {"ang": [2.18, 2.3], "bond_index_ICOBI": [0.29, 0.28]}}, "height_of_its_lowest_C_over_the_outermost_Al_and_Ru_ang": 1.88, "its_most_changed_bonds_free_and_adsorbed_ang": {"C–O": [[1.16, 1.245], [1.16, 1.233]]}, "angles_free_and_adsorbed_deg": {"at its bonded C": [[180.0], [136.5]]}, "largest_move_in_the_slab_but_for_H_ang": {"Ru": 0.19}, "shortest_distance_to_its_periodic_images_ang": 9.17}, "parts_of_the_energy_eV": {"straining_the_slab": 0.22, "straining_the_adsorbate": 1.78, "joining_the_two_in_those_shapes": -2.8}, "rVV10's_term_within_the_whole_eV": -0.21, "bader_charges_e": {"net_on_the_adsorbate's_atoms": -0.67, "at_its_closest_bonds_before_and_after": {"adsorbate C (which had bonds to 2 O)": [2.34, 1.61], "adsorbate O (which had bonds to 1 C)": [-1.17, -1.17], "surface Ru": [-1.84, -1.37]}}, "dipole_of_the_free_adsorbate_debye": 0.0, "work_function_clean_and_covered_eV": [4.82, 5.27], "d_band_centre_of_the_clean_site_from_the_fermi_level_eV": {"Ru": -0.92}, "vibrations": {"about": "Harmonic and unscaled. The slab is fixed but for atoms bonded to the adsorbate (unless 6.5 or more times as heavy as their partner), so some modes are partly the slab's. The zero-point change is with all of it fixed. The adsorbed list has only modes with over 12% of their kinetic energy on the adsorbate. Modes against the surface are rough, and those under 100 cm⁻¹ aren't listed.", "free_per_cm": [2416, 1361, 668, 668], "adsorbed_per_cm": [1710, 1183, 714, 509, 347, 235, 220, 135, 103], "change_of_zero_point_energy_on_adsorption_eV": -0.01}, "other_relaxed_structures": [{"binding": "Its C is bonded to 1 Ru of the surface; 1 of its O is bonded to 1 Al and 1 Ru of the surface.", "closest_bonds": ["adsorbate C (which had bonds to 2 O) to surface Ru, 2.01 Å", "adsorbate O (which had bonds to 1 C) to surface Al, 1.89 Å"], "energy_from_the_same_zero_eV": -0.76}, {"binding": "Its C is bonded to 2 Ru of the surface; 1 of its O is bonded to 1 Al and 1 Ru of the surface; 1 of its O is bonded to 1 Ru of the surface.", "closest_bonds": ["adsorbate C (which had bonds to 2 O) to surface Ru, 2.08 Å", "adsorbate C (which had bonds to 2 O) to surface Ru, 2.09 Å"], "energy_from_the_same_zero_eV": -0.76}, {"binding": "Its C is bonded to 2 Ru of the surface; 1 of its O is bonded to 1 Al of the surface; 1 of its O is bonded to 1 Al and 1 Ru of the surface.", "closest_bonds": ["adsorbate C (which had bonds to 2 O) to surface Ru, 1.97 Å", "adsorbate C (which had bonds to 2 O) to surface Ru, 2.11 Å"], "energy_from_the_same_zero_eV": -0.72}, {"binding": "Its O is near enough to the surface's Ru for a long or partial bond.", "closest_bonds": ["adsorbate O (which had bonds to 1 C) to surface Ru, 2.66 Å"], "energy_from_the_same_zero_eV": -0.32}], "structure": {"about": "In Å, from the slab's nearest atom, with z along the outward normal.", "cell_ang": [[11.907, 0.0, 0.0], [-5.954, 8.42, 0.0], [0.0, 0.0, 23.0]], "adsorbate": ["O -2.32 0.02 2.00", "C -1.11 0.01 1.70", "O -0.04 -0.01 2.30"], "nearest_atoms_of_the_slab": ["Ru 0.00 0.00 0.00", "Ru -2.96 0.00 -0.08", "Al -1.46 2.15 -0.26", "Al -1.46 -2.15 -0.25", "Al 1.51 -2.12 -0.21", "Al 1.51 2.12 -0.21", "Al -4.43 2.11 -0.19", "Al -4.44 -2.10 -0.20", "Ru 2.98 0.00 -0.17", "Al -1.48 0.00 -2.23"]}}, "as_the_other_functionals_relaxed_it": {"rev-vdW-DF2": {"lattice_longer_by_percent": 0.5, "bond_from_its_C_to_Ru_ang": 2.04}, "vdW-DF2": {"lattice_longer_by_percent": 2.7, "binding": "Its C is bonded to 1 Ru of the surface; 1 of its O is bonded to 1 Ru of the surface.", "bond_from_its_C_to_Ru_ang": 2.1}}, "orbital_levels_from_the_vacuum_eV": {"about": "An empty level within 1.2 eV of the vacuum is left out.", "r²SCAN+rVV10": {"free_adsorbate": {"highest_filled": -9.39}}}, "runs_below": "They are those on the slab with its adsorbate, and any that ran out of memory. The references' had like inputs, and are left out with their warnings. The first steps were stopped after six on purpose, which the DFT code can call a failure.", "run_times": ["relaxations with a learned potential, and not DFT (67 atoms): 22 s on one shared H100.", "search for poses with the learned potential PET-MAD-S 1.6.0 and D3 (67 atoms): 521 s on 16 vCPUs (AMD EPYC).", "r²SCAN+rVV10 first steps from several poses in the DFT code, 3 runs (67 atoms): 251 to 455 s each on 8 vCPUs (AMD EPYC, Intel Xeon).", "r²SCAN+rVV10 relaxation (67 atoms): 44 s on 8 vCPUs (AMD EPYC).", "r²SCAN+rVV10 forces at displaced structures, for vibrations, in the DFT code (67 atoms): 984 s on 8 vCPUs (AMD EPYC).", "r²SCAN+rVV10 single point, 5 runs (67 atoms): 240 to 850 s each on 8 vCPUs (AMD EPYC, Intel Xeon).", "rev-vdW-DF2 relaxation (67 atoms): 85 s on 8 vCPUs (AMD EPYC).", "rev-vdW-DF2 single point (67 atoms): 77 s on 8 vCPUs (AMD EPYC).", "vdW-DF2 relaxation (67 atoms): 116 s on 8 vCPUs (AMD EPYC).", "vdW-DF2 single point (67 atoms): 92 s on 8 vCPUs (AMD EPYC)."]}